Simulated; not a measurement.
{"formula": "Mg5Pd4Al", "space_group": "P4/mmm", "property": "electric field gradients and quadrupole couplings", "method": {"name": "r²SCAN", "program": "our DFT code", "known_error": "In our tests on 74 crystals, 83 quadrupole couplings of various elements lay typically 10% from the measured ones, and within 25% four times in five, though small ones can be far off."}, "notes": ["The gradients are for atoms at rest. Vzz is the tensor's principal value of largest size. A coupling is the size of eQVzz/h, for the isotope's tabulated quadrupole moment Q (Stone, IAEA, INDC(NDS)-0833, 2021). A site's number counts its element's sites in the structure's order."], "caution": "Some of these results are doubtful; see the notes after them.", "structure": {"cell": {"a": 3.202, "c": 15.872}, "sites": [["Mg", "1a", 0, 0, 0], ["Mg", "2g", 0, 0, 0.1943], ["Mg", "2g", 0, 0, 0.3857], ["Pd", "2h", 0.5, 0.5, 0.0969], ["Pd", "2h", 0.5, 0.5, 0.294], ["Al", "1d", 0.5, 0.5, 0.5]], "relaxed_in": "r²SCAN", "starting_structure": "a calculated one from the Alexandria database"}, "values": {"sites": {"Mg1": {"Vzz_1e21_V_per_m2": 0.1, "asymmetry": 0.0, "isotope": "25Mg", "quadrupole_coupling_size_MHz": 0.481, "highest_NQR_line_MHz": 0.144}, "Mg2": {"Vzz_1e21_V_per_m2": 0.02}, "Mg3": {"Vzz_1e21_V_per_m2": 0.29, "asymmetry": 0.0, "isotope": "25Mg", "quadrupole_coupling_size_MHz": 1.37, "highest_NQR_line_MHz": 0.412}, "Pd1": {"Vzz_1e21_V_per_m2": -0.61, "asymmetry": 0.0, "isotope": "105Pd", "quadrupole_coupling_size_MHz": 9.74, "highest_NQR_line_MHz": 2.92}, "Pd2": {"Vzz_1e21_V_per_m2": 0.39, "asymmetry": 0.0, "isotope": "105Pd", "quadrupole_coupling_size_MHz": 6.29, "highest_NQR_line_MHz": 1.89}, "Al": {"Vzz_1e21_V_per_m2": -0.04, "asymmetry": 0.0, "Vzz_axis": "along c", "isotope": "27Al", "quadrupole_coupling_size_MHz": 0.15, "highest_NQR_line_MHz": 0.045}}}, "ground_state": {"method": "r²SCAN", "program": "our DFT code", "energy_above_hull_meV_per_atom": 94, "magnetic_order": "none"}, "notes_on_the_results": {"notes": ["By Löwdin's projections, Al's p orbital along the axis of Vzz holds 1.09 electrons, and the two across it 0.92 each on average. These counts move charge from anions to cations, so they compare only between sites with like neighbours, and to about 0.03 electron. In our tests an imbalance of under 0.2 electron followed the gradient poorly.", "The gradient at Pd1 and Pd2 is what is left of large parts that cancel. In our repeats of gradients over 0.3 × 10²¹ V/m² that passed our other checks, our DFT code's and VASP's sizes differed by over a quarter at 3 of 36 sites of Pd and 12 of 55 of Pt.", "At Mg1, Mg2, Mg3, Pd1 and Pd2, a coarser mesh of k-points may change the gradient by up to a quarter, or by 0.04 × 10²¹ V/m² where it is small.", "At Mg2 the asymmetry comes out as 0.00, and 25Mg's coupling and highest NQR line as 0.096 and 0.029 MHz. Only Vzz is given as a value, and it shows only that the gradient is near zero, since in a metal so small a one may be mostly the k-mesh's noise.", "The remaining notes are on the crystal's structure and ground state.", "The crystal's relaxation moved far from the starting structure."]}, "run_times": {"this_property": ["Our DFT code, r²SCAN single point with electric field gradients (10 atoms, 2,592 k-points): 10 s on 16 vCPUs (AMD EPYC).", "Our DFT code, r²SCAN single point with electric field gradients (10 atoms, 1,176 k-points): 47 s on 4 vCPUs (Intel Xeon).", "Our DFT code, r²SCAN single point (10 atoms, 512 k-points): 26 s on 4 vCPUs (Intel Xeon).", "Together these used 7.5 vCPU-minutes."]}}